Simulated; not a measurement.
{"formula": "SrH2Br4", "space_group": "I-42d", "property": "band gap", "method": {"name": "HSE06, without phonons or spin–orbit coupling, but for the values that name the coupling", "program": "dft"}, "values": {"band_gap_eV": 5.39, "gap_type": "direct", "valence_top_at": "Γ", "conduction_bottom_at": "Γ", "least_direct_gap_eV": 5.39, "band_gap_with_spin_orbit_eV": 5.32}, "structure": {"cell": {"a": 9.418, "c": 7.97}, "sites": [["Sr", "4a", 0, 0, 0], ["H", "8d", 0.306, 0.25, 0.125], ["Br", "16e", 0.0709, 0.6926, 0.9037]], "relaxed_in": "r²SCAN+rVV10", "starting_structure": "a calculated one from the Alexandria database"}, "ground_state": {"method": "r²SCAN+rVV10", "program": "dft", "energy_above_hull_meV_per_atom": 50, "band_gap_eV": 4.6, "magnetic_order": "none"}, "notes_on_the_results": {"notes": ["The gap with spin–orbit coupling is HSE06's, less the 0.07 eV that the coupling takes from the gap in r²SCAN on this structure."], "on_the_method": {"known_error": "In our tests on ten ionic halides to which it gave 4 to 6 eV, HSE06 was 1.1 to 2.6 eV narrower than the measured band gap."}}, "run_times": {"this_property": ["HSE06 single point with band energies (14 atoms, 3×3×3 k-mesh, bands at 5 k-points): 18 s on 16 vCPUs (Intel Xeon).", "r²SCAN single point, 2 runs (14 atoms): 4 s (3×3×3 k-mesh) and 9 s (5×5×5 k-mesh) on 4 vCPUs (Intel Xeon).", "r²SCAN single point with band energies, 2 runs (14 atoms, 3×3×3 k-mesh): 5 s (bands at 3 k-points) and 16 s (bands at 36 k-points) on 4 vCPUs (Intel Xeon).", "r²SCAN+SOC single point with band energies (14 atoms, 3×3×3 k-mesh, with a search for the band edges over many further k-points): 25 s on 16 vCPUs (Intel Xeon).", "Together these used 14 vCPU-minutes.", "Of these, the runs added for a study of the band edges with spin–orbit coupling (methods run: r²SCAN, r²SCAN+SOC) used 8.9 vCPU-minutes.", "A calculation may also rest on runs that weren't added for it."]}}